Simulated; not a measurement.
{"formula": "MgV2O4", "space_group": "I4_1/a", "property": "core-level shift in X-ray photoemission", "of": {"line": "O 1s", "reference": "IrO₂, in space group 136"}, "method": {"name": "r²SCAN without a U or spin–orbit coupling, with a core electron taken out of one atom in a supercell of 56 atoms, and the valence electrons relaxed (ΔSCF). Our own script subtracts the reference crystal's result", "program": "VASP 6.6.1, with our DFT code and pydefect 0.10.1 for a charged supercell's images", "known_error": "Our only tests on magnets were ten lines of Fe, Co, Ni, NiO, Co₃Sn₂S₂, CuBi₂O₄ and VN (to which r²SCAN gives moments), of which divalent Cu's lay 1.5 eV below the measured one, and the others from 0.7 below to 0.4 above, while in ionic oxides without moments most lines were about 1 eV too high."}, "notes": ["The spins were started in the crystal's antiferromagnetic order, but without its U. The reference, IrO₂, is calculated with no moments allowed, so any shift includes what the moments themselves do.", "The hole leaves the supercell charged. The screening part includes a correction of +0.47 eV for its periodic images, with the electrons' permittivity of 5.1 to 5.7 that our DFT code gives in PBEsol+U.", "Counted from the valence band's top, as the known error's measurements of such crystals are too, a shift tells as much of that top as of the atom's charge. Counted from the Fermi level, as most spectra are, the line would lie higher by up to that top's real distance from the conduction band. The top is r²SCAN's, whose error differs between kinds of state, so a small shift between two crystals with unlike tops may be the functional's.", "A positive shift is a higher binding energy than the reference's. The initial-state part is from the level's depth in the ground state, and the screening part is positive where the hole is screened less well than in the reference. Satellites, vibrations and surfaces are left out.", "The level's depth is from the crystal's own cell, and the screening part from two runs of the supercell with the same settings, with the hole and without. There the hole's atom is a species of its own, and the others may have softer PAW files.", "The reference was calculated at its measured structure.", "The remaining notes are on the crystal's structure and ground state.", "In our tests on oxides, the gap in r²SCAN with a U missed measured ones by 0.5 eV on average, and was about as often too wide as too narrow.", "r²SCAN+U can choose the wrong magnetic order, or give one to a crystal that really has none.", "With a U, an order of the d orbitals can distort a crystal far more than it really does."], "structure": {"origin_choice": 2, "cell": {"a": 5.991, "c": 8.342}, "sites": [["Mg", "4a", 0, 0.25, 0.125], ["V", "8d", 0, 0, 0.5], ["O", "16f", 0.0083, 0.0189, 0.7396]], "relaxed_in": "r²SCAN+U (U = 1 eV on V)", "starting_structure": "a measured one from the Crystallography Open Database"}, "values": {"binding_energy_from_the_valence_band_top_eV": 530.27, "binding_energy_shift_eV": 0.27, "initial_state_part_eV": -1.02, "screening_part_eV": 1.29, "counted_from": "the valence band's top", "reference_counted_from": "the Fermi level"}, "ground_state": {"method": "r²SCAN+U", "program": "our DFT code", "energy_above_hull_meV_per_atom": 0, "magnetic_order": "antiferromagnetic"}, "notes_on_the_results": {"notes": ["The remaining notes are on the crystal's structure and ground state.", "The crystal's relaxation began in space group Fd-3m with 14 atoms in the primitive cell, and didn't keep that symmetry."]}, "run_times": {"this_property": ["Our DFT code, PBEsol+U DFPT permittivity and Born charges with their ground state (28 atoms, 108 k-points, 144-point k-mesh for the field's response in a reduced basis, spin-polarised): 6.4 min on 32 vCPUs (AMD EPYC).", "pydefect, image-charge correction: 2 s on 4 vCPUs (AMD EPYC).", "Its runs, timed or not, include those on its reference."]}}